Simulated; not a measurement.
{"formula": "SnWO4", "space_group": "P2_13", "property": "refractive index and optical absorption", "method": {"name": "r²SCAN by independent particles, moved to HSE06's gap, without excitons, local fields, phonons or spin–orbit coupling", "program": "dft", "known_error": "In our tests on 54 crystals with direct gaps over 1.2 eV, it missed the refractive index measured below the gap by 3% on average, while Abbe numbers were about a quarter too high, and absorption near the edge was often only half the measured."}, "notes": ["If p, d or f levels of W form a band edge, spin–orbit coupling mixes them, which can brighten a weak or forbidden transition, though not one that parity forbids.", "The onsets share the error of HSE06's gap. In our tests on 35 oxides of early transition metals to which it gave over 4 eV, HSE06's gap was always wider than the measured one, mostly an edge of absorption, by 1.0 eV on average.", "Coordinates of k are in the reciprocal axes of the conventional cell.", "The remaining notes are on the crystal's structure and ground state.", "A real form can lie above another if it is made at high pressure or temperature. DFT can also misrank two forms, as r²SCAN puts rutile above anatase, and hcp Co above bcc.", "In a wide-gap oxide of Ti, V, Nb, Ta, Mo or W, the gap in r²SCAN is typically 0 to 15% below the measured edge of absorption, by our tests.", "With spin–orbit coupling a gap in r²SCAN is usually too narrow, so it needn't be nearer the real one than the gap without."], "caution": "Some of these results are doubtful; see the notes after them.", "values": {"refractive_index_at_long_wavelengths": 2.06, "electronic_permittivity": 4.23, "refractive_index_at_589_nm": 2.12, "abbe_number": 24, "onset_of_direct_absorption_at_1_per_μm_eV": 4.74, "onset_above_band_gap_eV": 0.02, "onset_of_direct_absorption_at_10_per_μm_eV": 4.74, "direct_absorption_at_589_nm_per_μm": 0, "efficiency_of_an_ideal_solar_cell_0.5_μm_thick_by_direct_absorption_percent": 0.0}, "structure": {"cell": {"a": 7.361}, "sites": [["Sn", "4a", 0.3374, 0.3374, 0.3374], ["W", "4a", 0.6637, 0.6637, 0.6637], ["O", "4a", 0.8017, 0.8017, 0.8017], ["O", "12b", 0.0495, 0.3648, 0.2754]], "relaxed_in": "r²SCAN", "starting_structure": "a calculated one from the Open Quantum Materials Database"}, "ground_state": {"method": "r²SCAN", "program": "dft", "energy_above_hull_meV_per_atom": 28, "magnetic_order": "none"}, "notes_on_the_results": {"notes": ["Every transition is moved up by 0.75 eV, which makes the least direct gap 4.74 eV, as in HSE06. That is also its band gap, to within 0.02 eV.", "The transition across r²SCAN's least direct gap, at a point near k = (0.37, 0.03, 0), is weak: its Kane energy 2|p|²/m is 0.43 eV, as a mean over polarisations. The first transition at that point whose mean Kane energy is 1 eV or more lies 1.05 eV higher. But absorption is strong just above that gap, so the transition across the least direct gap doesn't describe the edge.", "Up to 12 eV, the mean ε₂, smoothed, has peaks of 3.1 at 5.0 eV, 11 at 6.7 eV, 4.9 at 8.3 eV and 5.2 at 9.0 eV.", "Spin–orbit coupling, which is left out, narrows the least direct gap by 0.19 eV, and may move the onsets by as much.", "The remaining notes are on the crystal's structure and ground state.", "Another structure of this formula, a measured one (COD 9007595) in space group Pnna, lies 26 meV per atom below the crystal."]}, "run_times": {"this_property": ["HSE06 single point with band energies (24 atoms, 3×3×3 k-mesh, bands at 5 k-points): 42 s on 16 vCPUs (AMD EPYC).", "r²SCAN single point with independent-particle optics, 2 runs (24 atoms, 54 k-points): 25 s (1 k-point for the optics, 65 empty bands) and 7.2 min (101 empty bands) on 4 vCPUs (AMD EPYC).", "Together these used 42 vCPU-minutes."]}}